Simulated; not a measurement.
{"formula": "Cs2SiTe4", "space_group": "C2/m", "property": "band gap under pressure", "method": {"name": "r²SCAN+rVV10, from cells of slightly less and more volume with the shape and atoms relaxed, at 0 K", "program": "dft", "known_error": "In our tests of r²SCAN on nine mostly stiff crystals without moments, the gap's dE/d ln V was on average 1.0 eV from the measured one and its dE/dP 7 meV per GPa, though a soft crystal's error per GPa can be many times that."}, "notes": ["The slopes leave out spin–orbit coupling, which can change them.", "The remaining notes are on the crystal's structure and ground state.", "The gap in r²SCAN+rVV10 is typically 20 to 30% too narrow, by our tests."], "values": {"gap_slope_with_pressure_meV_per_GPa": -182, "gap_slope_with_log_volume_eV": 2.43, "least_direct_gap_slope_with_log_volume_eV": 2.49, "hydrostatic_bulk_modulus_GPa": 13.3}, "structure": {"cell": {"a": 16.35, "b": 8.122, "c": 10.694, "beta": 122.04}, "sites": [["Cs", "4i", 0.0942, 0, 0.3579], ["Cs", "4i", 0.3446, 0, 0.2178], ["Si", "4i", 0.341, 0, 0.7959], ["Te", "4i", 0.1803, 0, 0.7671], ["Te", "4i", 0.373, 0, 0.5971], ["Te", "8j", 0.0954, 0.2483, 0.0383]], "relaxed_in": "r²SCAN+rVV10", "starting_structure": "a calculated one from the Open Quantum Materials Database"}, "ground_state": {"method": "r²SCAN+rVV10", "program": "dft", "energy_above_hull_meV_per_atom": 0, "band_gap_eV": 1.53, "band_gap_with_spin_orbit_eV": 1.45, "magnetic_order": "none"}, "notes_on_the_results": {"notes": ["With 2% less and more volume (steps of 0.02 in ln V), and the shape and atoms relaxed, the pressure changes by +0.28 and −0.25 GPa, which is a bulk modulus of 13.3 GPa. Each 1% of volume changes a by 0.24%, b by 0.34% and c by 0.33%, and the angles too.", "The r²SCAN+rVV10 gap changes by −49 meV when squeezed and by +48 meV when stretched, so dE/d ln V is 2.43 eV and dE/dP is −182.4 meV per GPa.", "The least direct gap changes by −50 meV when squeezed and by +49 meV when stretched, so its dE/d ln V is 2.49 eV and its dE/dP is −187.2 meV per GPa."]}, "run_times": {"this_property": ["r²SCAN+rVV10 relaxation in a fixed cell, 9 runs (14 atoms, 72 k-points): from 25 s (3 steps) to 56 s (5 steps) on 16 vCPUs (Intel Xeon), summing to 5.7 min.", "r²SCAN+rVV10 single point with band energies, 3 runs (14 atoms, bands at 27 k-points): from 5 s (24 k-points) to 19 s (18 k-points) on 16 vCPUs, summing to 38 s.", "Together these used 1.7 vCPU-hours."]}}